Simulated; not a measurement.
{"formula": "BeGa2S4", "space_group": "I-4", "property": "electric field gradients and quadrupole couplings", "method": {"name": "r²SCAN", "program": "dft", "known_error": "In our tests on 74 crystals, 83 quadrupole couplings of various elements lay typically 10% from the measured ones, and within 25% four times in five, though small ones can be far off."}, "notes": ["The gradients are for atoms at rest. Vzz is the tensor's principal value of largest size. A coupling is the size of eQVzz/h, for the isotope's tabulated quadrupole moment Q (Stone, IAEA, INDC(NDS)-0833, 2021). A site's number counts its element's sites in the structure's order.", "The remaining notes are on the crystal's structure and ground state.", "The gap in r²SCAN is typically 20 to 30% too narrow, by our tests."], "structure": {"cell": {"a": 5.099, "c": 10.336}, "sites": [["Be", "2a", 0, 0, 0], ["Ga", "2b", 0, 0, 0.5], ["Ga", "2c", 0, 0.5, 0.25], ["S", "8g", 0.2279, 0.2452, 0.8764]], "relaxed_in": "r²SCAN", "starting_structure": "a guess, made by putting other elements into another crystal's structure, and relaxing or resizing it with learned potentials"}, "values": {"sites": {"Be": {"Vzz_1e21_V_per_m2": 0.023, "asymmetry": 0.0, "isotope": "9Be", "quadrupole_coupling_size_MHz": 0.029, "highest_NQR_line_MHz": 0.015}, "Ga1": {"Vzz_1e21_V_per_m2": 1.68, "asymmetry": 0.0, "Vzz_axis": "along c", "isotope": "69Ga", "quadrupole_coupling_size_MHz": 6.93, "highest_NQR_line_MHz": 3.46}, "Ga2": {"Vzz_1e21_V_per_m2": -1.66, "asymmetry": 0.0, "Vzz_axis": "along c", "isotope": "69Ga", "quadrupole_coupling_size_MHz": 6.88, "highest_NQR_line_MHz": 3.44}, "S": {"Vzz_1e21_V_per_m2": -11.1, "asymmetry": 0.43, "isotope": "33S", "quadrupole_coupling_size_MHz": 18.7, "highest_NQR_line_MHz": 9.61}}}, "ground_state": {"method": "r²SCAN", "program": "dft", "energy_above_hull_meV_per_atom": 6, "magnetic_order": "none"}, "notes_on_the_results": {"notes": ["By Löwdin's projections, Ga1's p orbital along the axis of Vzz holds 0.53 electrons, and the two across it 0.55 each on average; Ga2's p orbital along the axis of Vzz holds 0.57 electrons, and the two across it 0.54 each on average. These counts move charge from anions to cations, so they compare only between sites with like neighbours, and to about 0.03 electron. In our tests an imbalance of under 0.2 electron followed the gradient poorly.", "The remaining notes are on the crystal's structure and ground state.", "The crystal lies 6 meV per atom above another structure of this formula, one from OQMD in space group I-42m."]}, "run_times": {"this_property": ["r²SCAN single point with electric field gradients (7 atoms, 300 k-points): 11 s on 4 vCPUs (Intel Xeon).", "r²SCAN single point (7 atoms, 300 k-points): 23 s on 4 vCPUs (Intel Xeon).", "Together these used 2.3 vCPU-minutes."]}}